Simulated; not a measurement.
{"series": "A free film of α-PbO₂-type (Pbcn) TiO2 with (110) faces, 4 layers of cations thick, at its crystal's own lattice, with both faces ended alike", "what_changes": "the ending", "about": "These values are gathered from the members' own records, and the series may have further members that aren't given here. A pair of members is compared in the methods that have both. The methods disagree on it if two put it in opposite orders, each by more than any stated margin, and it's otherwise too close to tell if one is within that margin. Signs are counted likewise. A percentage is null where the mean size is within the margin. Agreement between methods doesn't show that they're right.", "quantities": [{"quantity": "the film's gap, in eV", "methods_and_checks": [{"for": ["bare"], "about": "Single points, in VASP unless another code is named, on r²SCAN+rVV10 structures that the learned potential PET-MAD searched, at 0 K with static nuclei. One-shot HSE06 is HSE06's energy and levels on r²SCAN+rVV10's orbitals, without self-consistency. The crystals' ionisation energies in HSE06, one-shot or self-consistent, against 9 from photoemission on oxides and GaN: 7% off on average (our mark is 10%), and 3 are too large in size; the changes between them are 71% off (mark 50%), and 24 of 27 go the right way. This missed our marks. A search with twice the effort, from another seed, found a lower form, by over 0.02 J/m², in 0 of 40 bare films that keep their phase. The largest gain was 0.00 J/m², or 0% of their mean surface energy. The records give the forms so found, but a film with no such start may have missed as much. One-shot gaps are wider than self-consistent ones by 10% in TiO2, 32% in CeO2, and within 5% of them in our other compounds that had both."}, {"for": ["2 × (H2O taken up) on each face", "3 × (H2O taken up) on each face", "2 × (HF taken up) on each face"], "about": "Single points, in VASP unless another code is named, on r²SCAN+rVV10 structures that the learned potential PET-MAD searched, at 0 K with static nuclei. One-shot HSE06 is HSE06's energy and levels on r²SCAN+rVV10's orbitals, without self-consistency. The crystals' ionisation energies in HSE06, one-shot or self-consistent, against 9 from photoemission on oxides and GaN: 7% off on average (our mark is 10%), and 3 are too large in size; the changes between them are 71% off (mark 50%), and 24 of 27 go the right way. This missed our marks. A search with twice the effort, from another seed, found a lower form, by over 0.02 J/m², in 3 of 34 films with an ending or moved ions that keep their phase. The largest gain was 0.09 J/m², or 8% of their mean surface energy. The records give the forms so found, but a film with no such start may have missed as much. With hydrogen on the faces, the levels depend on which of several nearly tied arrangements is lowest. In 33 of our first 94 watered films with several forms, those within 0.1 eV of each other differed by over 0.5 eV in the vacuum's step, and by up to 1.9 eV, or 30% of an ionisation energy. One-shot gaps are wider than self-consistent ones by 10% in TiO2, 32% in CeO2, and within 5% of them in our other compounds that had both."}], "members": [{"member": "bare", "r²SCAN+rVV10": 2.99, "one-shot HSE06": 4.55}, {"member": "2 × (H2O taken up) on each face", "r²SCAN+rVV10": 3.24, "one-shot HSE06": 4.81}, {"member": "3 × (H2O taken up) on each face", "note": "Some of its molecules are on no cation, and its levels depend on how those are turned, so they aren't compared."}, {"member": "2 × (HF taken up) on each face", "r²SCAN+rVV10": 3.21, "one-shot HSE06": 4.8}], "agreement": {"margin": 0.05, "one-shot HSE06 against r²SCAN+rVV10": {"on_each_member's_sign": {"agree": 3, "disagree": 0}, "on_each_pair's_order": {"agree": 2, "disagree": 0, "too_close_to_tell": 1}, "mean_difference": 1.57, "mean_absolute_difference_as_percent_of_the_mean_size": 50.0, "mean_absolute_difference_in_changes_between_members_as_percent_of_their_mean_size": 12.0}}}, {"quantity": "the crystal's ionisation energy through the film's faces, as their mean, in eV", "methods_and_checks": [{"for": ["bare"], "about": "Single points, in VASP unless another code is named, on r²SCAN+rVV10 structures that the learned potential PET-MAD searched, at 0 K with static nuclei. One-shot HSE06 is HSE06's energy and levels on r²SCAN+rVV10's orbitals, without self-consistency. The crystals' ionisation energies in HSE06, one-shot or self-consistent, against 9 from photoemission on oxides and GaN: 7% off on average (our mark is 10%), and 3 are too large in size; the changes between them are 71% off (mark 50%), and 24 of 27 go the right way. This missed our marks. A search with twice the effort, from another seed, found a lower form, by over 0.02 J/m², in 0 of 40 bare films that keep their phase. The largest gain was 0.00 J/m², or 0% of their mean surface energy. The records give the forms so found, but a film with no such start may have missed as much. One-shot gaps are wider than self-consistent ones by 10% in TiO2, 32% in CeO2, and within 5% of them in our other compounds that had both."}, {"for": ["2 × (H2O taken up) on each face", "3 × (H2O taken up) on each face", "2 × (HF taken up) on each face"], "about": "Single points, in VASP unless another code is named, on r²SCAN+rVV10 structures that the learned potential PET-MAD searched, at 0 K with static nuclei. One-shot HSE06 is HSE06's energy and levels on r²SCAN+rVV10's orbitals, without self-consistency. The crystals' ionisation energies in HSE06, one-shot or self-consistent, against 9 from photoemission on oxides and GaN: 7% off on average (our mark is 10%), and 3 are too large in size; the changes between them are 71% off (mark 50%), and 24 of 27 go the right way. This missed our marks. A search with twice the effort, from another seed, found a lower form, by over 0.02 J/m², in 3 of 34 films with an ending or moved ions that keep their phase. The largest gain was 0.09 J/m², or 8% of their mean surface energy. The records give the forms so found, but a film with no such start may have missed as much. With hydrogen on the faces, the levels depend on which of several nearly tied arrangements is lowest. In 33 of our first 94 watered films with several forms, those within 0.1 eV of each other differed by over 0.5 eV in the vacuum's step, and by up to 1.9 eV, or 30% of an ionisation energy. One-shot gaps are wider than self-consistent ones by 10% in TiO2, 32% in CeO2, and within 5% of them in our other compounds that had both."}], "members": [{"member": "bare", "r²SCAN+rVV10": 7.5, "one-shot HSE06": 8.16}, {"member": "2 × (H2O taken up) on each face", "r²SCAN+rVV10": 7.83, "one-shot HSE06": 8.49}, {"member": "3 × (H2O taken up) on each face", "note": "Some of its molecules are on no cation, and its levels depend on how those are turned, so they aren't compared."}, {"member": "2 × (HF taken up) on each face", "r²SCAN+rVV10": 8.09, "one-shot HSE06": 8.76}], "agreement": {"margin": 0.05, "one-shot HSE06 against r²SCAN+rVV10": {"on_each_member's_sign": {"agree": 3, "disagree": 0}, "on_each_pair's_order": {"agree": 3, "disagree": 0}, "mean_difference": 0.663, "mean_absolute_difference_as_percent_of_the_mean_size": 8.5, "mean_absolute_difference_in_changes_between_members_as_percent_of_their_mean_size": 1.7}}}, {"quantity": "the mean surface stress, in N/m", "methods_and_checks": [{"for": ["bare"], "about": "Single points, in VASP unless another code is named, on r²SCAN+rVV10 structures that the learned potential PET-MAD searched, at 0 K with static nuclei. One-shot HSE06 is HSE06's energy and levels on r²SCAN+rVV10's orbitals, without self-consistency. It hasn't been checked against measurements. A search with twice the effort, from another seed, found a lower form, by over 0.02 J/m², in 0 of 40 bare films that keep their phase. The largest gain was 0.00 J/m², or 0% of their mean surface energy. The records give the forms so found, but a film with no such start may have missed as much."}, {"for": ["2 × (H2O taken up) on each face", "3 × (H2O taken up) on each face", "2 × (HF taken up) on each face"], "about": "Single points, in VASP unless another code is named, on r²SCAN+rVV10 structures that the learned potential PET-MAD searched, at 0 K with static nuclei. One-shot HSE06 is HSE06's energy and levels on r²SCAN+rVV10's orbitals, without self-consistency. It hasn't been checked against measurements. A search with twice the effort, from another seed, found a lower form, by over 0.02 J/m², in 3 of 34 films with an ending or moved ions that keep their phase. The largest gain was 0.09 J/m², or 8% of their mean surface energy. The records give the forms so found, but a film with no such start may have missed as much."}], "members": [{"member": "bare", "r²SCAN+rVV10": -3.58}, {"member": "2 × (H2O taken up) on each face", "r²SCAN+rVV10": -0.13}, {"member": "3 × (H2O taken up) on each face", "note": "Some of its molecules are on no cation, and its levels depend on how those are turned, so they aren't compared.", "r²SCAN+rVV10": -0.19}, {"member": "2 × (HF taken up) on each face", "r²SCAN+rVV10": -0.18}]}, {"quantity": "the mean surface energy of its two faces, against free H2O at 0 K, in J/m²", "methods_and_checks": ["Single points, in VASP unless another code is named, on r²SCAN+rVV10 structures that the learned potential PET-MAD searched, at 0 K with static nuclei. One-shot HSE06 is HSE06's energy and levels on r²SCAN+rVV10's orbitals, without self-consistency. r²SCAN+rVV10's adsorption energies of water, with no vibrations, against 10 heats measured on oxides' powders: 39% off on average (our mark is 25%), and 10 are too large in size; the changes between them are 59% off (mark 50%), and 26 of 33 go the right way. This missed our marks. r²SCAN+rVV10's adsorption energies of water and ammonia, with no vibrations, against 6 from thermal desorption off single faces of TiO2 and MgO: 24% off on average (our mark is 25%), and 5 are too large in size; the changes between them are 40% off (mark 50%), and 6 of 6 go the right way. This met our marks. r²SCAN+rVV10's surface energies with water, against 7 measured on powders: 62% off on average (our mark is 25%), and 0 are too large in size; the changes between them are 92% off (mark 50%), and 13 of 17 go the right way. This missed our marks. A search with twice the effort, from another seed, found a lower form, by over 0.02 J/m², in 3 of 34 films with an ending or moved ions that keep their phase. The largest gain was 0.09 J/m², or 8% of their mean surface energy. The records give the forms so found, but a film with no such start may have missed as much."], "members": [{"member": "2 × (H2O taken up) on each face", "r²SCAN+rVV10": -0.064, "r²SCAN": -0.146, "PBEsol": -0.234, "LDA": -0.405, "one-shot HSE06": -0.108}, {"member": "3 × (H2O taken up) on each face", "note": "Some of its molecules are on no cation, and its levels depend on how those are turned, so they aren't compared.", "r²SCAN+rVV10": -0.336, "r²SCAN": -0.373, "PBEsol": -0.453, "LDA": -0.742, "one-shot HSE06": -0.294}], "agreement": {"margin": 0.02, "all methods": {"on_each_member's_sign": {"agree": 2, "disagree": 0}, "on_each_pair's_order": {"agree": 1, "disagree": 0}}, "r²SCAN against r²SCAN+rVV10": {"on_each_member's_sign": {"agree": 2, "disagree": 0}, "on_each_pair's_order": {"agree": 1, "disagree": 0}, "mean_difference": -0.0595, "mean_absolute_difference_as_percent_of_the_mean_size": 29.7, "mean_absolute_difference_in_changes_between_members_as_percent_of_their_mean_size": 16.5}, "PBEsol against r²SCAN+rVV10": {"on_each_member's_sign": {"agree": 2, "disagree": 0}, "on_each_pair's_order": {"agree": 1, "disagree": 0}, "mean_difference": -0.144, "mean_absolute_difference_as_percent_of_the_mean_size": 71.8, "mean_absolute_difference_in_changes_between_members_as_percent_of_their_mean_size": 19.5}, "LDA against r²SCAN+rVV10": {"on_each_member's_sign": {"agree": 2, "disagree": 0}, "on_each_pair's_order": {"agree": 1, "disagree": 0}, "mean_difference": -0.373, "mean_absolute_difference_as_percent_of_the_mean_size": 186.8, "mean_absolute_difference_in_changes_between_members_as_percent_of_their_mean_size": 23.9}, "one-shot HSE06 against r²SCAN+rVV10": {"on_each_member's_sign": {"agree": 2, "disagree": 0}, "on_each_pair's_order": {"agree": 1, "disagree": 0}, "mean_difference": -0.001, "mean_absolute_difference_as_percent_of_the_mean_size": 21.5, "mean_absolute_difference_in_changes_between_members_as_percent_of_their_mean_size": 31.6}}}, {"quantity": "the film's energy over the compound's usual crystal, against free H2O at 0 K, in meV per cation", "methods_and_checks": ["Single points, in VASP unless another code is named, on r²SCAN+rVV10 structures that the learned potential PET-MAD searched, at 0 K with static nuclei. One-shot HSE06 is HSE06's energy and levels on r²SCAN+rVV10's orbitals, without self-consistency. r²SCAN+rVV10's adsorption energies of water, with no vibrations, against 10 heats measured on oxides' powders: 39% off on average (our mark is 25%), and 10 are too large in size; the changes between them are 59% off (mark 50%), and 26 of 33 go the right way. This missed our marks. r²SCAN+rVV10's adsorption energies of water and ammonia, with no vibrations, against 6 from thermal desorption off single faces of TiO2 and MgO: 24% off on average (our mark is 25%), and 5 are too large in size; the changes between them are 40% off (mark 50%), and 6 of 6 go the right way. This met our marks. r²SCAN+rVV10's surface energies with water, against 7 measured on powders: 62% off on average (our mark is 25%), and 0 are too large in size; the changes between them are 92% off (mark 50%), and 13 of 17 go the right way. This missed our marks. A search with twice the effort, from another seed, found a lower form, by over 0.02 J/m², in 3 of 34 films with an ending or moved ions that keep their phase. The largest gain was 0.09 J/m², or 8% of their mean surface energy. The records give the forms so found, but a film with no such start may have missed as much."], "members": [{"member": "2 × (H2O taken up) on each face", "r²SCAN+rVV10": -43.9, "r²SCAN": -59.1, "PBEsol": -86.4, "LDA": -138.3, "one-shot HSE06": -38.0}, {"member": "3 × (H2O taken up) on each face", "note": "Some of its molecules are on no cation, and its levels depend on how those are turned, so they aren't compared.", "r²SCAN+rVV10": -118.0, "r²SCAN": -120.8, "PBEsol": -146.0, "LDA": -229.9, "one-shot HSE06": -88.6}], "agreement": {"margin": 3.0, "all methods": {"on_each_member's_sign": {"agree": 2, "disagree": 0}, "on_each_pair's_order": {"agree": 1, "disagree": 0}}, "r²SCAN against r²SCAN+rVV10": {"on_each_member's_sign": {"agree": 2, "disagree": 0}, "on_each_pair's_order": {"agree": 1, "disagree": 0}, "mean_difference": -9.0, "mean_absolute_difference_as_percent_of_the_mean_size": 11.1, "mean_absolute_difference_in_changes_between_members_as_percent_of_their_mean_size": 16.7}, "PBEsol against r²SCAN+rVV10": {"on_each_member's_sign": {"agree": 2, "disagree": 0}, "on_each_pair's_order": {"agree": 1, "disagree": 0}, "mean_difference": -35.2, "mean_absolute_difference_as_percent_of_the_mean_size": 43.5, "mean_absolute_difference_in_changes_between_members_as_percent_of_their_mean_size": 19.6}, "LDA against r²SCAN+rVV10": {"on_each_member's_sign": {"agree": 2, "disagree": 0}, "on_each_pair's_order": {"agree": 1, "disagree": 0}, "mean_difference": -103.0, "mean_absolute_difference_as_percent_of_the_mean_size": 127.4, "mean_absolute_difference_in_changes_between_members_as_percent_of_their_mean_size": 23.6}, "one-shot HSE06 against r²SCAN+rVV10": {"on_each_member's_sign": {"agree": 2, "disagree": 0}, "on_each_pair's_order": {"agree": 1, "disagree": 0}, "mean_difference": 17.7, "mean_absolute_difference_as_percent_of_the_mean_size": 21.8, "mean_absolute_difference_in_changes_between_members_as_percent_of_their_mean_size": 31.7}}}, {"quantity": "the energy of the change from the bare film, against free H2O at 0 K, in eV for each (H2O taken up)", "methods_and_checks": ["Single points, in VASP unless another code is named, on r²SCAN+rVV10 structures that the learned potential PET-MAD searched, at 0 K with static nuclei. One-shot HSE06 is HSE06's energy and levels on r²SCAN+rVV10's orbitals, without self-consistency. r²SCAN+rVV10's adsorption energies of water, with no vibrations, against 10 heats measured on oxides' powders: 39% off on average (our mark is 25%), and 10 are too large in size; the changes between them are 59% off (mark 50%), and 26 of 33 go the right way. This missed our marks. r²SCAN+rVV10's adsorption energies of water and ammonia, with no vibrations, against 6 from thermal desorption off single faces of TiO2 and MgO: 24% off on average (our mark is 25%), and 5 are too large in size; the changes between them are 40% off (mark 50%), and 6 of 6 go the right way. This met our marks. r²SCAN+rVV10's surface energies with water, against 7 measured on powders: 62% off on average (our mark is 25%), and 0 are too large in size; the changes between them are 92% off (mark 50%), and 13 of 17 go the right way. This missed our marks. A search with twice the effort, from another seed, found a lower form, by over 0.02 J/m², in 3 of 34 films with an ending or moved ions that keep their phase. The largest gain was 0.09 J/m², or 8% of their mean surface energy. The records give the forms so found, but a film with no such start may have missed as much."], "members": [{"member": "2 × (H2O taken up) on each face", "r²SCAN+rVV10": -1.582, "r²SCAN": -1.43, "PBEsol": -1.368, "LDA": -1.731, "one-shot HSE06": -1.205}, {"member": "3 × (H2O taken up) on each face", "note": "Some of its molecules are on no cation, and its levels depend on how those are turned, so they aren't compared.", "r²SCAN+rVV10": -1.252, "r²SCAN": -1.118, "PBEsol": -1.071, "LDA": -1.398, "one-shot HSE06": -0.938}], "agreement": {"margin": 0.03, "all methods": {"on_each_member's_sign": {"agree": 2, "disagree": 0}, "on_each_pair's_order": {"agree": 1, "disagree": 0}}, "r²SCAN against r²SCAN+rVV10": {"on_each_member's_sign": {"agree": 2, "disagree": 0}, "on_each_pair's_order": {"agree": 1, "disagree": 0}, "mean_difference": 0.143, "mean_absolute_difference_as_percent_of_the_mean_size": 10.1, "mean_absolute_difference_in_changes_between_members_as_percent_of_their_mean_size": 5.5}, "PBEsol against r²SCAN+rVV10": {"on_each_member's_sign": {"agree": 2, "disagree": 0}, "on_each_pair's_order": {"agree": 1, "disagree": 0}, "mean_difference": 0.198, "mean_absolute_difference_as_percent_of_the_mean_size": 13.9, "mean_absolute_difference_in_changes_between_members_as_percent_of_their_mean_size": 10.0}, "LDA against r²SCAN+rVV10": {"on_each_member's_sign": {"agree": 2, "disagree": 0}, "on_each_pair's_order": {"agree": 1, "disagree": 0}, "mean_difference": -0.147, "mean_absolute_difference_as_percent_of_the_mean_size": 10.4, "mean_absolute_difference_in_changes_between_members_as_percent_of_their_mean_size": 0.9}, "one-shot HSE06 against r²SCAN+rVV10": {"on_each_member's_sign": {"agree": 2, "disagree": 0}, "on_each_pair's_order": {"agree": 1, "disagree": 0}, "mean_difference": 0.346, "mean_absolute_difference_as_percent_of_the_mean_size": 24.4, "mean_absolute_difference_in_changes_between_members_as_percent_of_their_mean_size": 19.1}}}]}